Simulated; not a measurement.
{"formula": "Ba2UVO6", "space_group": "R-3m", "property": "Bader charges", "method": {"name": "r²SCAN+U (U = 1 eV on uranium and 1 eV on V), with Bader's analysis of the density", "program": "our DFT code", "known_error": "In our tests on over 100 crystals, our DFT code's and VASP's mean charges of an element differed by 0.01 e in the median, and by about 0.3 e at most, in perchlorates, where our DFT code's match a calculation with all the electrons."}, "notes": ["A Bader charge is not an oxidation state: in a salt it's usually smaller, and in an alloy it also counts how the atoms share the space.", "Our own script averages the atoms' charges, and gives any maximum of the density on a bond between two like atoms of a non-metal or metalloid to those atoms.", "The values leave out spin–orbit coupling.", "The remaining notes are on the crystal's structure and ground state.", "The ground state's moments on uranium are the spins alone, without the orbital moments that spin–orbit coupling brings. The real moments on uranium, and their order, may be quite different, or they may vanish.", "In our tests on oxides, the gap in r²SCAN with a U missed measured ones by 0.5 eV on average, and was about as often too wide as too narrow.", "r²SCAN+U can choose the wrong magnetic order, or give one to a crystal that really has none.", "With a U, an order of the d orbitals can distort a crystal far more than it really does."], "caution": "The crystal's structure or ground state is in some doubt; see the notes after the results.", "structure": {"cell": {"a": 5.905, "c": 14.566}, "sites": [["Ba", "6c", 0, 0, 0.249], ["U", "3a", 0, 0, 0], ["V", "3b", 0, 0, 0.5], ["O", "18h", 0.162, 0.838, 0.5811]], "relaxed_in": "r²SCAN+U (U = 1 eV on uranium and 1 eV on V)", "starting_structure": "a calculated one from the Alexandria database"}, "values": {"mean_charges_e": {"Ba": 1.58, "U": 2.72, "V": 1.98, "O": -1.31}, "mean_basin_volumes_Å3": {"Ba": 22.3, "U": 14.6, "V": 7.9, "O": 13.2}}, "ground_state": {"method": "r²SCAN+U", "program": "our DFT code", "energy_above_hull_meV_per_atom": 0, "magnetic_order": "ferromagnetic", "kind_of_order_is_decided_in_this_method": false}, "notes_on_the_results": {"notes": ["The remaining notes are on the crystal's structure and ground state.", "The crystal's structure is within 0.1 Å of space group Fm-3m.", "The crystal's relaxation began in space group Fm-3m with 10 atoms in the primitive cell, and didn't keep that symmetry.", "The lowest calculated mixture of competing phases rests on the fitted energy of V, with which that metal's compounds are usually off by 0.1 eV for each of its atoms, and seldom by over 0.3. Alloys and other metal-rich compounds of V are left out in r²SCAN+U, and one of them might lower the mixture.", "The magnetic order is undecided, since the lowest states are too close to rank with confidence.", "The gap depends on the order: in r²SCAN+U and on the same k-points, another state, with opposed spins and no net moment, has a gap that is 0.38 eV wider."]}, "run_times": {"this_property": ["Our DFT code, r²SCAN+U single point with Bader charges (10 atoms, 400 k-points, spin-polarised): 55 s on 4 vCPUs (Intel Xeon)."]}}